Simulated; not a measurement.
{"formula": "Sc3ZrSn2", "space_group": "P-4m2", "property": "magnetic moments under pressure", "method": {"name": "r²SCAN, from cells of slightly less and more volume with the shape and atoms relaxed, at 0 K", "program": "dft", "known_error": "In our tests of r²SCAN on three strongly magnetic metals, the net moment's fall with pressure was within 12% of the measured one in two of them, but three times too small in YFe₂, and in 29 crystals whose d ln m/d ln V was 1 or more, another meta-GGA found no magnetic order in half, and typically differed by a factor of two in the rest."}, "notes": ["The values leave out spin–orbit coupling.", "The remaining notes are on the crystal's structure and ground state.", "r²SCAN can give a metal moments that are too large, or that the real one lacks, and can choose the wrong order."], "structure": {"cell": {"a": 4.257, "c": 7.885}, "sites": [["Sc", "1a", 0, 0, 0], ["Sc", "2g", 0, 0.5, 0.3379], ["Zr", "1b", 0.5, 0.5, 0], ["Sn", "2g", 0, 0.5, 0.7186]], "relaxed_in": "r²SCAN", "starting_structure": "a calculated one from the Alexandria database"}, "values": {"log_moment_slope_with_log_volume": 1.14, "hydrostatic_bulk_modulus_GPa": 76.6}, "ground_state": {"method": "r²SCAN", "program": "dft", "energy_above_hull_meV_per_atom": 28, "magnetic_order": "antiferromagnetic"}, "notes_on_the_results": {"notes": ["With 2% less and more volume (steps of 0.02 in ln V), and the shape and atoms relaxed, in the same magnetic order, the pressure changes by +1.59 and −1.47 GPa, which is a bulk modulus of 76.6 GPa. Each 1% of volume changes a by 0.36% and c by 0.27%.", "The integral of the spin density's size, which is 0.24 μB per atom, changes by −2.28% when squeezed and by +2.27% when stretched, so d ln m/d ln V is 1.14."]}, "run_times": {"this_property": ["r²SCAN relaxation in a fixed cell, 6 runs (12 atoms, 360 k-points, spin-polarised): from 47 s (1 step) to 4.3 min (4 steps) on 16 vCPUs, summing to 10 min."]}}